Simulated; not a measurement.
{"material": "amorphous Mg₀.₈Si₀.₂O₁.₂ on 4H-SiC", "family": "amorphous insulators on GaN and silicon carbide", "design": {"channel": "4H-SiC", "host": "Mg", "guest": "Si", "share": 0.2, "nitrogen": 0}, "what": "one cell of amorphous Mg₀.₈Si₀.₂O₁.₂", "formula": "Mg48O72Si12", "method": "Quenched from the melt with the learned potential PET-MAD, which also gave the vibrations, and relaxed with its cell in r²SCAN (our DFT code). The gap with vibrations is from one snapshot, so its difference from the gap at rest is noisy. A gap is at Γ. It passes over one filled level for every 20 anions, and up to as many empty ones that are spread over fewer than ten atoms. The optical permittivity is from r²SCAN in VASP.", "check_against_measurements": {"summary": "Barriers for holes were compared with 18 photoemission values from three groups, mostly of simple oxides on GaN. A change of insulator within one group's values was 0.63 eV off, against 1.03 eV for predicting no change, but among the metal oxides alone it was hardly better than predicting no change. Barriers for electrons failed the same check (1.6 eV off, no better than no change), and oxynitrides, the interface's own dipole and the other properties are unchecked.", "properties": {"barrier for holes": {"bar": "missed, with an error in a change of 0.63 eV, where 0.5 was allowed and predicting no change gives 1.03", "least_change_taken_as_resolved": "0.65 eV"}}, "failed": {"barrier for electrons": "an error in a change of 1.63 eV, against a bar of 0.50 and 1.60 for predicting no change"}}, "known_limit": "Against 12 measured cases on GaN and SiC, ten of this method's conduction edges were within about 0.8 eV, as often high as low. MgO's was about 3 eV too low, and that of an oxide of Al and Ti 1.5 eV too high. So a change in the barrier for electrons between insulators was no better than predicting none.", "caveats": ["By our own rule, a cell is partly crystallised if its cations' strongest Bragg peak is over half a perfect crystal's. Glassy ones have 0.15 to 0.4 of it, and some lie between.", "The hybrid's gaps of these glasses can miss those of real films by about 2 eV either way. Silica's is 9.9 eV against a measured 8.9 (Afanas'ev and Stesmans, 2000), and MgO's barriers on GaN are 2.3 eV for holes and 0.1 for electrons, against a measured 1.2 and 2.8 (Supardan and colleagues, 2019)."], "quench_ps": 15.0, "partly_crystallised": false, "density_g_cm3": 2.769, "optical_permittivity_zz": 2.629, "gap_ev": {"r2scan": 3.841, "hse06": 4.886, "dielectric_dependent_pbe0": 6.877, "dielectric_dependent_pbe0_with_vibrations": 6.729}, "cations": {"Mg": {"anions_around": 4.667, "median_bond_angstrom": 2.03}, "Si": {"anions_around": 4.0, "median_bond_angstrom": 1.635}}, "largest_force_left_ev_angstrom": 0.06, "structure_from_learned_potential": {"lattice_angstrom": [[11.688, 0.0, 0.0], [0.0, 11.688, 0.0], [0.0, 0.0, 11.688]], "sites_fractional": [["O", 0.1271, 0.7026, 0.3652], ["O", 0.6806, 0.2961, 0.1946], ["O", 0.7782, 0.8889, 0.3652], ["Mg", 0.2003, 0.8518, 0.8125], ["Mg", 0.0758, 0.3361, 0.9751], ["Si", 0.6524, 0.9392, 0.3197], ["O", 0.7596, 0.0156, 0.5825], ["O", 0.0777, 0.1661, 0.2843], ["Mg", 0.4966, 0.1213, 0.4412], ["O", 0.5492, 0.8562, 0.3659], ["Mg", 0.3044, 0.6515, 0.4099], ["Si", 0.1308, 0.1196, 0.8331], ["O", 0.5175, 0.9608, 0.9334], ["Mg", 0.3322, 0.2729, 0.9473], ["Si", 0.9273, 0.4342, 0.1539], ["O", 0.7037, 0.6383, 0.6988], ["Mg", 0.8761, 0.9568, 0.4843], ["Mg", 0.6671, 0.2428, 0.3519], ["O", 0.132, 0.7708, 0.1555], ["Mg", 0.914, 0.182, 0.3059], ["Mg", 0.3657, 0.9377, 0.6066], ["Mg", 0.8019, 0.679, 0.0723], ["O", 0.8168, 0.5167, 0.143], ["Mg", 0.1118, 0.3588, 0.2543], ["O", 0.1808, 0.2266, 0.4829], ["O", 0.1125, 0.6005, 0.9085], ["Mg", 0.0597, 0.0143, 0.6378], ["O", 0.3764, 0.3514, 0.5771], ["O", 0.5562, 0.8964, 0.6294], ["O", 0.8186, 0.2489, 0.4256], ["O", 0.95, 0.9153, 0.0238], ["O", 0.7403, 0.8115, 0.9911], ["O", 0.5609, 0.6973, 0.8494], ["O", 0.8851, 0.2485, 0.6789], ["O", 0.8201, 0.6031, 0.9252], ["Si", 0.8563, 0.3852, 0.7115], ["O", 0.4825, 0.7343, 0.0865], ["Mg", 0.2996, 0.6635, 0.6425], ["Si", 0.1609, 0.151, 0.1749], ["Mg", 0.0482, 0.5838, 0.4623], ["Si", 0.6649, 0.9755, 0.6734], ["O", 0.3334, 0.5919, 0.9665], ["Mg", 0.8438, 0.9164, 0.9003], ["Mg", 0.101, 0.4966, 0.6583], ["O", 0.8062, 0.0849, 0.937], ["O", 0.4135, 0.0945, 0.5786], ["O", 0.6226, 0.2187, 0.9751], ["O", 0.9867, 0.0827, 0.4981], ["O", 0.7148, 0.9012, 0.7814], ["Mg", 0.6707, 0.467, 0.2006], ["O", 0.4432, 0.2842, 0.813], ["Mg", 0.7784, 0.4534, 0.9722], ["Si", 0.0071, 0.7585, 0.6698], ["O", 0.2717, 0.3728, 0.3058], ["Mg", 0.5187, 0.7657, 0.515], ["Mg", 0.9622, 0.6041, 0.8488], ["O", 0.6434, 0.6319, 0.2546], ["O", 0.6238, 0.0998, 0.729], ["Mg", 0.8807, 0.4083, 0.4344], ["O", 0.2601, 0.5324, 0.7517], ["O", 0.2894, 0.148, 0.2342], ["Mg", 0.1415, 0.0768, 0.4141], ["O", 0.6606, 0.9275, 0.1806], ["O", 0.1252, 0.0484, 0.0947], ["Mg", 0.3523, 0.9835, 0.916], ["O", 0.0418, 0.4118, 0.5125], ["O", 0.8048, 0.4388, 0.5967], ["O", 0.0467, 0.5054, 0.1697], ["Mg", 0.5045, 0.6, 0.9816], ["Mg", 0.0165, 0.6629, 0.218], ["O", 0.2063, 0.9955, 0.5641], ["O", 0.2202, 0.3959, 0.9175], ["Mg", 0.4889, 0.7435, 0.2527], ["Mg", 0.7405, 0.1697, 0.0928], ["O", 0.9357, 0.3531, 0.2664], ["Si", 0.3544, 0.2743, 0.2469], ["O", 0.3528, 0.8958, 0.7666], ["Mg", 0.5539, 0.3095, 0.0899], ["O", 0.77, 0.3602, 0.824], ["Mg", 0.791, 0.7117, 0.3369], ["O", 0.6286, 0.0712, 0.3552], ["Mg", 0.8021, 0.602, 0.5664], ["Mg", 0.8354, 0.9089, 0.1537], ["Mg", 0.6346, 0.0748, 0.8943], ["O", 0.4617, 0.2551, 0.3354], ["O", 0.9888, 0.8607, 0.5755], ["O", 0.8608, 0.0901, 0.1759], ["O", 0.971, 0.4474, 0.7647], ["Si", 0.5718, 0.6139, 0.7336], ["O", 0.3309, 0.7846, 0.5209], ["O", 0.5983, 0.2394, 0.5252], ["O", 0.1286, 0.1771, 0.7052], ["Mg", 0.1075, 0.8923, 0.047], ["Mg", 0.5019, 0.2022, 0.6678], ["O", 0.6157, 0.4493, 0.3777], ["Mg", 0.5106, 0.8524, 0.7977], ["Mg", 0.1704, 0.845, 0.5055], ["O", 0.2177, 0.5557, 0.5229], ["O", 0.2559, 0.1276, 0.895], ["Si", 0.2306, 0.5336, 0.8926], ["Mg", 0.2372, 0.3823, 0.4789], ["O", 0.3944, 0.3019, 0.1146], ["Mg", 0.2648, 0.1588, 0.6015], ["O", 0.4743, 0.6539, 0.6439], ["O", 0.3183, 0.751, 0.2605], ["O", 0.9327, 0.769, 0.7866], ["O", 0.6731, 0.6637, 0.4702], ["O", 0.8784, 0.7484, 0.2003], ["O", 0.1477, 0.7589, 0.6842], ["O", 0.0922, 0.9869, 0.8069], ["O", 0.9803, 0.6318, 0.6171], ["Mg", 0.5943, 0.3495, 0.8636], ["Mg", 0.3107, 0.7341, 0.0658], ["Mg", 0.391, 0.4209, 0.7256], ["O", 0.8883, 0.584, 0.4042], ["Mg", 0.5, 0.3623, 0.4684], ["O", 0.2504, 0.8595, 0.9717], ["O", 0.6054, 0.461, 0.024], ["Si", 0.6002, 0.5869, 0.3809], ["O", 0.1486, 0.2734, 0.1102], ["O", 0.0279, 0.1848, 0.9065], ["O", 0.9191, 0.3638, 0.0319], ["O", 0.4679, 0.6257, 0.3916], ["O", 0.1677, 0.9176, 0.3433], ["Mg", 0.5898, 0.8579, 0.0448], ["Mg", 0.7406, 0.7278, 0.8387], ["O", 0.5408, 0.4859, 0.7758], ["Si", 0.1889, 0.7993, 0.2784], ["Mg", 0.962, 0.0796, 0.0393], ["Mg", 0.0298, 0.2418, 0.5604], ["Mg", 0.7571, 0.1878, 0.5687], ["Mg", 0.8658, 0.2077, 0.8459]]}, "structure_after_r2scan": {"lattice_angstrom": [[11.553, 0.017, 0.004], [0.017, 11.64, -0.092], [0.004, -0.092, 11.841]], "sites_fractional": [["O", 0.1264, 0.6997, 0.3639], ["O", 0.6819, 0.2987, 0.1914], ["O", 0.7779, 0.8866, 0.3703], ["Mg", 0.1973, 0.8527, 0.8156], ["Mg", 0.0756, 0.3362, 0.9812], ["Si", 0.6517, 0.9357, 0.3237], ["O", 0.7585, 0.0158, 0.585], ["O", 0.0763, 0.1636, 0.2863], ["Mg", 0.4974, 0.1212, 0.4433], ["O", 0.547, 0.8551, 0.3713], ["Mg", 0.3048, 0.6494, 0.4132], ["Si", 0.1318, 0.1228, 0.831], ["O", 0.5179, 0.9608, 0.9369], ["Mg", 0.3324, 0.2745, 0.9465], ["Si", 0.9246, 0.4339, 0.1529], ["O", 0.7044, 0.6385, 0.7001], ["Mg", 0.8757, 0.9551, 0.4867], ["Mg", 0.6641, 0.2435, 0.3459], ["O", 0.1378, 0.7675, 0.1575], ["Mg", 0.9103, 0.1828, 0.2973], ["Mg", 0.366, 0.937, 0.6101], ["Mg", 0.8055, 0.6817, 0.0689], ["O", 0.816, 0.5205, 0.1407], ["Mg", 0.1108, 0.3619, 0.2557], ["O", 0.1821, 0.2253, 0.4824], ["O", 0.1099, 0.6033, 0.9113], ["Mg", 0.0593, 0.0168, 0.6381], ["O", 0.3766, 0.3532, 0.5776], ["O", 0.5551, 0.895, 0.6323], ["O", 0.818, 0.2477, 0.42], ["O", 0.9539, 0.9136, 0.0206], ["O", 0.7429, 0.8161, 0.9915], ["O", 0.5611, 0.6989, 0.8508], ["O", 0.8852, 0.2485, 0.675], ["O", 0.8196, 0.6033, 0.9242], ["Si", 0.8543, 0.3857, 0.708], ["O", 0.4823, 0.733, 0.088], ["Mg", 0.2979, 0.6629, 0.6437], ["Si", 0.1611, 0.1507, 0.1781], ["Mg", 0.0469, 0.5828, 0.4613], ["Si", 0.6643, 0.9754, 0.6756], ["O", 0.334, 0.5916, 0.9626], ["Mg", 0.8506, 0.9156, 0.8952], ["Mg", 0.0999, 0.4968, 0.6542], ["O", 0.8106, 0.0859, 0.9326], ["O", 0.415, 0.0934, 0.5791], ["O", 0.6252, 0.2217, 0.9715], ["O", 0.9852, 0.0818, 0.5014], ["O", 0.7156, 0.9018, 0.7817], ["Mg", 0.6707, 0.4693, 0.2003], ["O", 0.4417, 0.2851, 0.8121], ["Mg", 0.7767, 0.4544, 0.9703], ["Si", 0.006, 0.7589, 0.6704], ["O", 0.2723, 0.3743, 0.3074], ["Mg", 0.5184, 0.7639, 0.5176], ["Mg", 0.9611, 0.6035, 0.8456], ["O", 0.6411, 0.6312, 0.2595], ["O", 0.6202, 0.0981, 0.7334], ["Mg", 0.8759, 0.4088, 0.4314], ["O", 0.2559, 0.5308, 0.7523], ["O", 0.2915, 0.149, 0.2354], ["Mg", 0.1396, 0.0749, 0.4152], ["O", 0.6584, 0.9162, 0.187], ["O", 0.1285, 0.0479, 0.096], ["Mg", 0.3514, 0.9839, 0.9187], ["O", 0.0401, 0.411, 0.5077], ["O", 0.8024, 0.4382, 0.5947], ["O", 0.0467, 0.5036, 0.166], ["Mg", 0.5049, 0.6005, 0.9802], ["Mg", 0.0174, 0.6619, 0.2182], ["O", 0.2062, 0.9953, 0.5643], ["O", 0.2178, 0.3966, 0.9193], ["Mg", 0.493, 0.7427, 0.2531], ["Mg", 0.7502, 0.1823, 0.083], ["O", 0.9326, 0.3547, 0.2639], ["Si", 0.3569, 0.2756, 0.2485], ["O", 0.3508, 0.8981, 0.7688], ["Mg", 0.5549, 0.3111, 0.087], ["O", 0.7695, 0.3609, 0.8205], ["Mg", 0.7918, 0.7128, 0.335], ["O", 0.6294, 0.0701, 0.3553], ["Mg", 0.8016, 0.6028, 0.5668], ["Mg", 0.8326, 0.9092, 0.144], ["Mg", 0.6363, 0.0732, 0.8953], ["O", 0.4653, 0.2573, 0.3364], ["O", 0.9892, 0.8601, 0.5774], ["O", 0.8595, 0.0912, 0.1673], ["O", 0.9698, 0.4497, 0.7592], ["Si", 0.5716, 0.6143, 0.7356], ["O", 0.3302, 0.7828, 0.5239], ["O", 0.5991, 0.2392, 0.5273], ["O", 0.1308, 0.18, 0.7058], ["Mg", 0.1104, 0.8899, 0.0534], ["Mg", 0.5032, 0.202, 0.6684], ["O", 0.624, 0.4471, 0.3798], ["Mg", 0.51, 0.8536, 0.7992], ["Mg", 0.1698, 0.8448, 0.5061], ["O", 0.2157, 0.556, 0.5246], ["O", 0.2566, 0.1285, 0.895], ["Si", 0.2279, 0.5339, 0.8918], ["Mg", 0.2375, 0.3815, 0.4786], ["O", 0.3952, 0.3027, 0.1176], ["Mg", 0.2652, 0.1592, 0.6003], ["O", 0.4735, 0.6536, 0.6471], ["O", 0.3224, 0.7476, 0.2676], ["O", 0.931, 0.7702, 0.7862], ["O", 0.6731, 0.6647, 0.4727], ["O", 0.8794, 0.7504, 0.1985], ["O", 0.1471, 0.7577, 0.6879], ["O", 0.0894, 0.9901, 0.8044], ["O", 0.9781, 0.6329, 0.6148], ["Mg", 0.5936, 0.3498, 0.8619], ["Mg", 0.3099, 0.732, 0.0638], ["Mg", 0.3897, 0.421, 0.7257], ["O", 0.8873, 0.584, 0.402], ["Mg", 0.5033, 0.3645, 0.4723], ["O", 0.2508, 0.8583, 0.9721], ["O", 0.6045, 0.4625, 0.023], ["Si", 0.6019, 0.5847, 0.3845], ["O", 0.1453, 0.2728, 0.1149], ["O", 0.0289, 0.188, 0.9054], ["O", 0.9133, 0.3589, 0.0336], ["O", 0.4673, 0.617, 0.3976], ["O", 0.167, 0.9153, 0.3451], ["Mg", 0.5885, 0.8576, 0.0466], ["Mg", 0.7411, 0.7295, 0.8393], ["O", 0.5406, 0.4865, 0.777], ["Si", 0.1918, 0.7961, 0.281], ["Mg", 0.9659, 0.0787, 0.0345], ["Mg", 0.028, 0.2424, 0.5557], ["Mg", 0.7598, 0.1868, 0.5608], ["Mg", 0.8669, 0.2074, 0.8399]]}, "run_times": ["r²SCAN and HSE06 on the channel's crystal in our DFT code (8 atoms): 8 s on 16 vCPUs (Intel Xeon).", "melt, quench and vibrations of the glass with PET-MAD, 6 runs (132 atoms): 2,830 to 3,625 s each on 4 vCPUs (AMD EPYC).", "r²SCAN relaxation of the glass in our DFT code, 6 runs (132 atoms): 139 to 285 s each on 16 vCPUs (AMD EPYC, Intel Xeon).", "levels of the glass in our DFT code, once with HSE06 and twice with dielectric-dependent PBE0, 6 runs (132 atoms): 309 to 537 s each on 16 vCPUs (AMD EPYC, Intel Xeon).", "melt and quench of the insulator on the channel with PET-MAD, 10 runs (301 atoms): 630 to 2,177 s each on 16 vCPUs (AMD EPYC, Intel Xeon).", "r²SCAN relaxation of the stack in our DFT code, 10 runs (397 atoms): 172 to 303 s each on 16 vCPUs (AMD EPYC, Intel Xeon)."]}